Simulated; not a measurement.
{"formula": "MgZnSe2", "space_group": "Pna2_1", "property": "point defect", "of": {"defect": "F on Se's site", "site": ["Se", "4a", 0.0743, 0.6182, 0.3691]}, "method": {"name": "HSE06 supercell at one k-point, with the atoms held where r²SCAN+rVV10 left them after a search in PBEsol, and corrected for its size", "program": "VASP 6.6.1, with our DFT code for the band gap and the permittivities, and pydefect 0.10.1 for the correction"}, "notes": ["Charges from +1 to −3 were calculated, in a supercell of 48 atoms whose images lie 9.7 Å apart. There, at one mean-value k-point, away from Γ, VASP relaxed 21 defect structures with PBEsol, and then, with r²SCAN+rVV10, the best at each charge that the defect held. A relaxation stops, often at its first step in the second functional, once it is predicted to gain under 4 meV more in the first or 8 meV in the second, and that gain is counted. One that runs out of steps may have up to 50 meV left. The size correction (after Kumagai and Oba) uses a static permittivity of 7.7 to 8.1 by axis. Of two sites it is on the one that is lowest at a charge of +1, by 0.06 eV in PBEsol. Its other charges were started only there, and on another site its levels may differ.", "Only the nearest neighbours are listed, so longer bonds may be left out.", "The remaining notes are on the crystal's structure and ground state.", "The gap in r²SCAN+rVV10 is typically 20 to 30% too narrow, by our tests."], "caution": "Some of these results are doubtful; see the notes after them.", "structure": {"cell": {"a": 7.081, "b": 8.201, "c": 6.677}, "sites": [["Mg", "4a", 0.0867, 0.1235, 0], ["Zn", "4a", 0.0802, 0.6258, 0.0021], ["Se", "4a", 0.0743, 0.6182, 0.3691], ["Se", "4a", 0.0912, 0.1324, 0.3847]], "relaxed_in": "r²SCAN+rVV10", "starting_structure": "a calculated one from the Alexandria database"}, "values": {"host_band_gap_eV": 3.12, "stable_charges": null, "transition_levels": [{"charges": "+1/-1", "above_valence_band_eV": null, "below_conduction_band_eV": null}]}, "ground_state": {"method": "r²SCAN+rVV10", "program": "our DFT code", "energy_above_hull_meV_per_atom": 24, "magnetic_order": "none"}, "notes_on_the_results": {"notes": ["VASP then ran HSE06 on four of the defect's structures and on the perfect cell, with the atoms held. Those are the states that were stable in r²SCAN or might become so, and the hybrid hasn't tested any other charge. The valence-band top is the perfect cell's highest level, moved by r²SCAN's step from its k-point to the true top, and the gap of 3.1 eV is HSE06's by our DFT code.", "As the Fermi level rises through the gap, the defect's charge seems to go from +1 to −1. (+1/−1) isn't settled: at a charge of 0, the study in r²SCAN, with self-interaction taken out, traps its electron, and the hybrid binds it less than that study does, and by under 0.6 eV if at all, on a structure from that study. Whatever that state's energy, the charges +1 and −1 cross 2.46 eV above the valence-band top and 0.66 eV below the conduction-band bottom, so the donor level is at least that deep. The charge of −1 may not be stable at all, since the state at a charge of 0 may lie lower.", "Counting from the valence-band top, the study from r²SCAN+rVV10's energies, in the same gap, has (+1/−1) at 2.31 eV.", "At a charge of +1, it has 2 Mg at 1.91 Å, where Se had 2 Zn at 2.45 Å and 2 Mg at 2.56 Å (of which 2 Zn are now 3.59 to 3.62 Å away), and lies 0.8 Å off the site. At a charge of −1, it has 2 Mg at 1.88 Å, where Se had 2 Zn at 2.45 Å and 2 Mg at 2.56 Å (of which 2 Zn are now 3.04 to 3.11 Å away), and lies 1.5 Å off the site, and 2 Zn atoms have moved 0.8 Å towards the defect's site.", "At a charge of −3 at least one starting structure didn't settle, or rearranged the whole cell, and is left out.", "These further numbers aren't settled. A state at a charge of 0 isn't counted, since a carrier is bound less than in r²SCAN with its self-interaction taken out. If it is counted, then by HSE06's own states, at +1, 0 and −1, the metastable (+1/0) lies 0.24 eV below the conduction-band bottom.", "HSE06 often makes so wide a gap too narrow, by a few tenths of an eV or, in the widest, by over 2 eV, so levels may lie further from one edge or both than is given, and one just inside the true gap may be missed."], "on_the_method": {"known_error": "Twenty donors' levels were 0.13 eV from measured ones on average, but the eight deeper than 0.1 eV were 0.3 off and the worst 1.2."}}, "run_times": {"this_property": ["Our DFT code, r²SCAN single point, 2 runs (16 atoms): 19 s (36 k-points) and 34 s (96 k-points) on 4 vCPUs (AMD EPYC).", "Our DFT code, r²SCAN single point with band energies (16 atoms, 36 k-points, bands at 72 k-points): 19 s on 16 vCPUs (AMD EPYC).", "Our DFT code, r²SCAN single point with band energies (16 atoms, 36 k-points, bands at 5 k-points): 22 s on 4 vCPUs (AMD EPYC).", "Our DFT code, HSE06 single point (16 atoms, 36 k-points): 2.2 min on 16 vCPUs (AMD EPYC).", "Our DFT code, r²SCAN single point with band energies (16 atoms, 54 k-points, bands at 4 k-points): 27 s on 4 vCPUs (AMD EPYC).", "Our DFT code, r²SCAN DFPT Γ-point phonons, permittivity and Born charges with their ground state (16 atoms, 48 k-points, further k-points of its own for the field's response): 2.1 min on 16 vCPUs (AMD EPYC).", "pydefect, finite-size charge corrections, 30 runs: 2 to 5 s each on 4 vCPUs, summing to 99 s.", "Its runs, timed or not, include those on the perfect crystal, and the semilocal search for the defect's structures."]}}